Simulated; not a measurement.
{"formula": "LaAg3Se3", "space_group": "R-3", "property": "relaxed structure and formation energy", "method": {"name": "r²SCAN+rVV10", "program": "dft", "known_error": "On compounds with a large volume per atom in our tests, it missed measured formation enthalpies by 0.06 eV per atom and volumes by 1.7% on average. Its competing phases and elements may have used any of our builds. Put on one zero, their energies agreed within 0.13 meV per atom in nine of ten, but about one magnetic run in fifty ended in another state."}, "notes": ["A learned potential took the relaxation's first steps, and DFT finished it. No distortion of lower symmetry was looked for, except any that an order of spins or orbitals brings, so the crystal may be unstable against one.", "The hull is built from a list of measured and predicted phases of these elements, in the same method. Most of those were relaxed by a learned potential and then loosely by DFT, which in a few left the potential's cell as it was.", "In our tests the cohesive energies of 22 transition metals missed by 0.4 eV per atom on average, and a compound carries its elements' errors in proportion.", "The formation energy is relative to fcc Ag, double hcp La and trigonal Se.", "Our list of phases has no other structure of this formula, so none was compared.", "r²SCAN+rVV10 puts Cu's and Ag's filled d levels too high, so such a compound's gap is typically 0.6 to 1.1 eV too narrow, and can close."], "structure": {"cell": {"a": 7.509, "c": 21.143}, "sites": [["Ag", "18f", 0.0031, 0.3497, 0.3731], ["La", "6c", 0, 0, 0.1664], ["Se", "18f", -0.0064, 0.3338, 0.9101]], "relaxed_in": "r²SCAN+rVV10", "before_relaxation": {"source": "a calculated one, made by putting other elements into a structure from the Materials Project or the Crystallography Open Database and relaxing it with the learned potential PET-OMat", "space_group": "R-3", "cell": {"a": 7.64, "c": 21.258}, "sites": [["Ag", "18f", 0.0001, 0.3439, 0.3749], ["La", "6c", 0, 0, 0.1664], ["Se", "18f", 0, 0.3349, 0.9107]]}}, "values": {"formation_energy_eV_per_atom": -0.896, "energy_above_hull_meV_per_atom": 34, "cohesive_energy_eV_per_atom": 4.02, "band_gap_eV": 1.33, "gap_is_direct": true, "least_direct_gap_eV": 1.33, "density_g_per_cm3": 6.75, "volume_Å3_per_atom": 24.58, "magnetic_order": "none", "dimensions_of_bonding": 3, "is_polar": false, "nearest_neighbours_Å": {"Ag–Se": 2.66, "La–Se": 3.0}, "neighbours": {"Ag": "4 Se at 2.66 to 2.77 Å and 3 Ag (2 at 2.99 and 1 at 3.09 Å) [AgSe₄ tetrahedron, angles 101 to 115°]", "La": "6 Se at 3.00 Å [LaSe₆ octahedron, angles 85 to 94°]", "Se": "4 Ag at 2.66 to 2.77 Å and 2 La at 3.00 Å"}, "shortest_distances_of_other_pairs_Å": {"Ag–La": 3.62}, "lowest_mixture_of_other_formulas": [{"formula": "Ag2Se", "space_group": "P2_12_12_1", "share_of_atoms": 0.471, "formation_energy_eV_per_atom": -0.125, "structure_is_from": "the Materials Project"}, {"formula": "La10Se19", "space_group": "P4_2/n", "share_of_atoms": 0.414, "formation_energy_eV_per_atom": -2.102, "structure_is_from": "the Materials Project"}, {"formula": "Ag", "share_of_atoms": 0.114}], "energy_above_that_mixture_meV_per_atom": 34}, "notes_on_the_results": {"notes": ["Through its 4 Se, Ag shares edges with 3 Ag and 2 La, and corners with 6 Ag (Ag–Se–Ag 103 to 111°) and 4 La. Through its 6 Se, La shares edges with 6 Ag and 3 La, and corners with 12 Ag.", "No moments survive from a start with parallel spins.", "The band gap is direct, at Γ."]}, "run_times": {"relaxation_and_ground_state": ["The learned potential PET-MAD, first guess at the structure, which DFT may not use (14 atoms): 16 s on 4 vCPUs (Intel Xeon).", "r²SCAN+rVV10 single point (14 atoms, 3×3×3 k-mesh, spin-polarised): 22 s on 4 vCPUs (AMD EPYC).", "r²SCAN+rVV10 single point (14 atoms, 5×5×5 k-mesh): 12 s on 16 vCPUs (AMD EPYC).", "r²SCAN+rVV10 relaxation (14 atoms, 3×3×3 k-mesh, 6 steps): 13 s on 16 vCPUs (AMD EPYC).", "r²SCAN+rVV10 single point with band energies (14 atoms, 3×3×3 k-mesh, bands at 50 k-points): 11 s on 16 vCPUs (AMD EPYC).", "r²SCAN+rVV10 single point with band energies (14 atoms, 3×3×3 k-mesh, bands at 3 k-points): 10 s on 4 vCPUs (AMD EPYC).", "Together these used 13 vCPU-minutes."]}}